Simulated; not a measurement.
{"formula": "MgSnAsP", "space_group": "I2_12_12_1", "property": "point defect", "of": {"defect": "As vacancy"}, "method": {"name": "HSE06 supercell at one k-point, with the atoms held where r²SCAN+rVV10 left them after a search in PBEsol, and corrected for its size", "program": "VASP 6.6.1, with our DFT code for the band gap and the permittivities, and pydefect 0.10.1 for the correction", "known_error": "Seven anion vacancies' levels were 0.5 eV from measured ones on average."}, "notes": ["Charges from +3 to −1 were calculated, in a supercell of 48 atoms whose images lie 11.1 Å apart. There, at one mean-value k-point, away from Γ, VASP relaxed 13 defect structures with PBEsol, and then, with r²SCAN+rVV10, the best at each charge that the defect held. A relaxation stops, often at its first step in the second functional, once it is predicted to gain under 4 meV more in the first or 8 meV in the second, and that gain is counted. One that runs out of steps may have up to 50 meV left. The size correction (after Kumagai and Oba) uses a static permittivity of 10.9 to 11.8 by axis.", "The remaining notes are on the crystal's structure and ground state.", "The gap in r²SCAN+rVV10 is typically 20 to 30% too narrow, by our tests."], "structure": {"cell": {"a": 5.934, "b": 6.011, "c": 11.674}, "sites": [["Mg", "4c", 0, 0.25, 0.1169], ["Sn", "4c", 0, 0.25, 0.6235], ["As", "4a", 0.7562, 0, 0.25], ["P", "4b", 0.25, 0.9916, 0]], "relaxed_in": "r²SCAN+rVV10", "starting_structure": "a calculated one from the Open Quantum Materials Database"}, "values": {"host_band_gap_eV": 1.71, "stable_charges": [1, 0, -1], "transition_levels": [{"charges": "+1/0", "above_valence_band_eV": 0.64, "below_conduction_band_eV": 1.07}, {"charges": "0/-1", "above_valence_band_eV": 0.88, "below_conduction_band_eV": 0.83}]}, "ground_state": {"method": "r²SCAN+rVV10", "program": "our DFT code", "energy_above_hull_meV_per_atom": 3, "magnetic_order": "none"}, "notes_on_the_results": {"notes": ["VASP then ran HSE06 on five of the defect's structures and on the perfect cell, with the atoms held. Those are the states that were stable in r²SCAN or might become so, and the hybrid hasn't tested any other charge. The valence-band top is the perfect cell's highest level, moved by r²SCAN's step from its k-point to the true top, and the gap of 1.7 eV is HSE06's by our DFT code. These values leave out spin–orbit coupling, which narrows the ground state's gap by 0.04 eV.", "As the Fermi level rises through the gap, the defect's charge goes from +1 to 0, then −1. (+1/0) lies 0.64 eV above the valence-band top and 1.07 eV below the conduction-band bottom. (0/−1) lies 0.88 eV above the valence-band top and 0.83 eV below the conduction-band bottom.", "Counting from the valence-band top, the study from r²SCAN+rVV10's energies, in the same gap, has (+1/0) at 0.59 eV; (0/−1) at 0.86 eV.", "At a charge of +1, its 2 nearest Mg (at first 2.60 Å away) move about 0.15 Å outwards, and its 2 nearest Sn (at first 2.60 Å away) move about 0.25 Å inwards. At a charge of 0, with one unpaired electron and 46% of the atoms' spin on two Sn, its 2 nearest Mg (at first 2.60 Å away) move by under 0.05 Å on average, and its 2 nearest Sn (at first 2.60 Å away) move about 0.35 Å inwards. At a charge of −1, its 2 nearest Mg (at first 2.60 Å away) move about 0.25 Å inwards, and its 2 nearest Sn (at first 2.60 Å away) move about 0.35 Å inwards."]}, "run_times": {"this_property": ["Our DFT code, r²SCAN single point, 2 runs (8 atoms): 4 s (48 k-points) and 14 s (200 k-points) on 4 vCPUs.", "Our DFT code, r²SCAN single point with band energies, 3 runs (8 atoms): from 5 s (5×5×5 k-mesh, bands at 4 k-points) to 22 s (48 k-points, bands at 76 k-points) on 4 vCPUs, summing to 41 s.", "Our DFT code, HSE06 single point with band energies (8 atoms, 75 k-points, bands at 3 k-points): 69 s on 16 vCPUs (AMD EPYC).", "Our DFT code, r²SCAN DFPT Γ-point phonons, permittivity and Born charges with their ground state (8 atoms, 135 k-points, 540-point k-mesh for the density and further k-points of its own for the field's response): 82 s on 16 vCPUs (AMD EPYC).", "pydefect, finite-size charge corrections, 19 runs: 2 to 3 s each on 4 vCPUs (AMD EPYC), summing to 39 s.", "Its runs, timed or not, include those on the perfect crystal, and the semilocal search for the defect's structures."]}}